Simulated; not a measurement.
{"formula": "SrLu2O4", "space_group": "Pnma", "property": "surface energy and band edges", "of": {"face": "(1 0 1)", "terminations": ["O, with Lu at 1.47 Å beneath it as cut", "O, with O at 0.28 Å, Lu at 0.36 Å, O at 0.70 Å and SrO at 1.04 Å beneath it as cut"]}, "method": {"name": "r²SCAN on a slab", "program": "dft"}, "notes": ["The cut isn't flat, but goes round some atoms.", "The cut breaks 15.6 Sr–O (2.57 to 2.81 Å) and 7.8 Lu–O (2.21 to 2.23 Å) bonds per nm², for the two new faces together.", "The slab's two sides differ, so its energy and stress are their means, and any pair of numbers is in the order of the terminations.", "The slab is bare and stoichiometric. A learned potential (PET-OMat) chose its cut.", "The remaining notes are on the crystal's structure and ground state.", "The gap in r²SCAN is typically 20 to 30% too narrow, by our tests."], "caution": "Some of these results are doubtful; see the notes after them.", "structure": {"cell": {"a": 9.965, "b": 3.331, "c": 11.73}, "sites": [["Sr", "4c", 0.2462, 0.25, 0.1508], ["Lu", "4c", 0.0739, 0.25, 0.3883], ["Lu", "4c", 0.0786, 0.25, 0.8912], ["O", "4c", 0.0757, 0.25, 0.5762], ["O", "4c", 0.2902, 0.25, 0.8306], ["O", "4c", 0.3776, 0.25, 0.521], ["O", "4c", 0.4816, 0.25, 0.2832]], "relaxed_in": "r²SCAN", "starting_structure": "a calculated one from the Open Quantum Materials Database", "slab": {"atoms": 84, "thickness_A": 22.8, "surface_cell": {"a": 3.33, "b": 15.39, "gamma": 90.0}}}, "values": {"mean_surface_energy_J_per_m2": null, "ionisation_energy_eV": null, "electron_affinity_eV": null}, "ground_state": {"method": "r²SCAN", "program": "dft", "energy_above_hull_meV_per_atom": 0, "magnetic_order": "none"}, "notes_on_the_results": {"notes": ["As cut, the slab has an electric field inside, from a polar cut or from charge that passes between its sides, and it wasn't relaxed. Another termination of this face needn't have one. Such a field tilts a slab's levels, and makes its energy depend on its thickness. So its figures are unreliable, and none is given as a value.", "The remaining notes are on the crystal's structure and ground state.", "Learned potentials relaxed some other structures of this formula and put them higher, and DFT didn't calculate them, so one may still be lower."], "on_the_method": {"known_error": "None applies, since it gives no value."}}, "run_times": {"this_property": ["The learned potential PET-OMat, first guess at the structure, which DFT may not use (28 atoms): 11 s on 4 vCPUs (AMD EPYC).", "The learned potential PET-OMat, screening and relaxations of candidate slabs, 4 runs: from 2.0 min (at most 128 atoms, 1 face) to 9.4 min (at most 128 atoms, 13 faces) on 16 vCPUs (AMD EPYC), summing to 20 min.", "r²SCAN relaxation in a fixed cell, 5 runs (cell with vacuum): from 21 s (28 atoms, 10 k-points, 6 steps) to 4.4 min (168 atoms, 6 k-points, 5 steps) on 16 vCPUs (AMD EPYC), summing to 10 min.", "r²SCAN single point, 4 runs (28 atoms): from 24 s (63 k-points) to 47 s (21 k-points, cell with vacuum) on 4 vCPUs (AMD EPYC), summing to 2.2 min.", "r²SCAN single point, 7 runs: from 17 s (56 atoms, 24 k-points) to 3.9 min (168 atoms, 8 k-points, cell with vacuum) on 16 vCPUs (AMD EPYC), summing to 9.9 min.", "r²SCAN single point with band energies, 2 runs (cell with vacuum): 89 s (56 atoms, 21 k-points, bands at 23 k-points) and 10 min (168 atoms, 8 k-points, bands at 14 k-points) on 16 vCPUs (AMD EPYC).", "r²SCAN single point with band energies, 2 runs (28 atoms, bands at 1 k-point): 12 s (12 k-points) and 16 s (24 k-points) on 4 vCPUs (AMD EPYC).", "HSE06 single point, 3 runs: from 17 s (28 atoms, 12 k-points) to 5.3 min (112 atoms, 4 k-points, cell with vacuum) on 16 vCPUs (AMD EPYC), summing to 6.6 min.", "Together these used 16 vCPU-hours.", "These runs were for 4 cuts of its faces together."]}}